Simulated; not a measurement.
{"formula": "Gd", "space_group": "P6_3/mmc", "property": "relaxed structure and ground state", "method": {"name": "r²SCAN+D3", "program": "dft", "in_general": "The crystal is relaxed with density functional theory in a plane-wave PAW code, using r²SCAN+D3, with spin. That is r²SCAN, a meta-GGA functional, with the D3(BJ) correction for dispersion forces. DFT starts from a learned potential's guess (PET-MAD or PET-OMat) where that lies near the starting structure, and from the starting structure too where the guess goes far. A few collinear magnetic orders are tried wherever a moment survives, and the relaxation keeps the starting symmetry unless such an order lowers it. All this is at 0 K, for perfectly ordered crystals, without zero-point energy, spin–orbit coupling or a Hubbard U. D3 adds an attraction between pairs of atoms, whose strength goes by their elements and their numbers of neighbours. It is used with Becke–Johnson damping and without its three-body term. D4 has one, but its pair terms differ too, since they depend on charges and have other fitted numbers. In the binding between layers, chains or molecules, that difference outweighed the triples in about half of 38 crystals that we compared. For some elements the pairs' strength can change abruptly with the number of neighbours, which put steps of up to 75 meV per atom in the energies of their measured crystals as we scaled the cells. Such steps turned up with Cr, Mn, Fe, Co, Ni, Ge, Mo, Tc, Ru, Pd, In, Sn, W, Re, Tl and Pb, though seldom with some of them."}, "values": {"volume_Å3_per_atom": 32.98, "density_g_per_cm3": 7.92, "formation_energy_eV_per_atom": 0.0, "band_gap_eV": 0.0, "magnetic_order": "ferromagnetic", "net_spin_moment_μB_per_formula_unit": 7.93, "largest_atomic_spin_moment_μB": 7.58}, "structure": {"cell": {"a": 3.608, "c": 5.851}, "sites": [["Gd", "2c", "1/3", "2/3", 0.25]], "relaxed_in": "r²SCAN+D3", "starting_structure": "a measured one from the Crystallography Open Database", "before_relaxation": {"space_group": "P6_3/mmc", "cell": {"a": 3.636, "c": 5.783}, "sites": [["Gd", "2c", "1/3", "2/3", 0.25]]}}, "measured": ["Measured at an unlisted temperature: a = 3.636 Å and c = 5.783 Å (Spedding et al., Acta Crystallographica, 1956; COD 9010991). The relaxed volume is 0.4% smaller."], "notes_on_the_results": {"notes": ["Relaxed Gd: space group P6_3/mmc, 2 atoms in the primitive cell, 32.98 Å³ per atom, 7.92 g/cm³", "Neighbours: Gd has 12 Gd (6 at 3.59 and 6 at 3.61 Å) [anticuboctahedron].", "Formation energy: 0.000 eV per atom, from ferromagnetic hcp Gd (space group P6_3/mmc).", "Magnetism: ferromagnetic, with a net moment of 7.93 μB per formula unit (μ₀M = 2.800 T). The moments within atomic spheres, whose radii are about 0.4 of each atom's shortest bond and so grow with it, are Gd 7.58 μB.", "This is the lowest state found from seven collinear starts. On the structure relaxed from parallel spins, rougher runs with fewer k-points give the states these energies in meV per Gd, by the share of Gd–Gd pairs that are opposed: parallel, 0; 1/4 at 3.60 Å, half at 5.09 Å and 1/3 at 6.24 Å, +10.2; half at 3.60 Å, 2/3 at 5.09 Å and 5/9 at 6.24 Å, +59; half at 3.60 Å, all at 5.09 Å and 2/3 at 6.24 Å, +62. With each relaxed and with the full k-points, the best other state lies 7.2 meV per Gd higher. The list leaves out further states, from +73 up.", "Band gap (r²SCAN+D3): none, so it is a metal. The density of states at the Fermi level, averaged over about 0.1 eV, is 0.54 per eV per atom. Its spin polarisation is 20%, in favour of the majority spin."]}, "run_times": {"this_calculation": ["r²SCAN+D3 single point, 8 runs (spin-polarised): from 9 s (2 atoms, 196 k-points) to 1.7 min (4 atoms, 576 k-points, light settings) on 4 vCPUs, summing to 5.1 min.", "r²SCAN+D3 single point (8 atoms, 252 k-points, spin-polarised, light settings): 23 s on 16 vCPUs (Intel Xeon).", "r²SCAN+D3 relaxation (2 atoms, 1,764 k-points, spin-polarised, 4 steps): 57 s on 4 vCPUs (AMD EPYC).", "r²SCAN+D3 relaxation, 3 runs (spin-polarised): from 17 s (4 atoms, 400 k-points, 5 steps) to 41 s (4 atoms, 1,944 k-points, 4 steps) on 16 vCPUs (AMD EPYC), summing to 81 s.", "r²SCAN+D3 single point with band energies (2 atoms, 3,888 k-points, bands at 236 k-points, spin-polarised): 46 s on 4 vCPUs (AMD EPYC).", "s-dftd3, D3 dispersion energies at several volumes (2 atoms): 1 s on 4 vCPUs (AMD EPYC).", "Together these used 55 vCPU-minutes."]}}